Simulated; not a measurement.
{"formula": "HfZr9Zn2", "space_group": "P4/mmm", "property": "electric field gradients and quadrupole couplings", "method": {"name": "r²SCAN", "program": "dft", "known_error": "In our tests on 74 crystals, 83 quadrupole couplings of various elements lay typically 10% from the measured ones, and within 25% four times in five, though small ones can be far off."}, "notes": ["The gradients are for atoms at rest. Vzz is the tensor's principal value of largest size. A coupling is the size of eQVzz/h, for the isotope's tabulated quadrupole moment Q (Stone, IAEA, INDC(NDS)-0833, 2021). A site's number counts its element's sites in the structure's order.", "Spin–orbit coupling is left out, which can move the gradients at and beside Hf. In our tests it moved some heavy elements' by next to nothing, and Bi's in Bi₂Se₃ by over half."], "structure": {"cell": {"a": 4.415, "c": 13.193}, "sites": [["Hf", "1a", 0, 0, 0], ["Zr", "1c", 0.5, 0.5, 0], ["Zr", "2e", 0, 0.5, 0.5], ["Zr", "2h", 0.5, 0.5, 0.3406], ["Zr", "4i", 0, 0.5, 0.1728], ["Zn", "2g", 0, 0, 0.3391]], "relaxed_in": "r²SCAN", "starting_structure": "a calculated one from the Alexandria database"}, "values": {"sites": {"Hf": {"Vzz_1e21_V_per_m2": -10.4, "asymmetry": 0.0, "isotope": "177Hf", "quadrupole_coupling_size_MHz": 844, "highest_NQR_line_MHz": 181}, "Zr1": {"Vzz_1e21_V_per_m2": 0.81, "asymmetry": 0.0, "isotope": "91Zr", "quadrupole_coupling_size_MHz": 3.44, "highest_NQR_line_MHz": 1.03}, "Zr2": {"Vzz_1e21_V_per_m2": 2.88, "asymmetry": 0.35, "isotope": "91Zr", "quadrupole_coupling_size_MHz": 12.3, "highest_NQR_line_MHz": 3.59}, "Zr3": {"Vzz_1e21_V_per_m2": 2.66, "asymmetry": 0.0, "isotope": "91Zr", "quadrupole_coupling_size_MHz": 11.3, "highest_NQR_line_MHz": 3.4}, "Zr4": {"Vzz_1e21_V_per_m2": 2.67, "asymmetry": 0.22, "isotope": "91Zr", "quadrupole_coupling_size_MHz": 11.4, "highest_NQR_line_MHz": 3.38}, "Zn": {"Vzz_1e21_V_per_m2": 0.75, "asymmetry": 0.0, "Vzz_axis": "along c", "isotope": "67Zn", "quadrupole_coupling_size_MHz": 2.22, "highest_NQR_line_MHz": 0.667}}}, "ground_state": {"method": "r²SCAN", "program": "dft", "energy_above_hull_meV_per_atom": 58, "magnetic_order": "none"}, "notes_on_the_results": {"notes": ["At Hf, Zr1, Zr2, Zr3 and Zr4, a coarser mesh of k-points may change the gradient by up to a quarter, or by 0.04 × 10²¹ V/m² where it is small."]}, "run_times": {"this_property": ["r²SCAN single point with electric field gradients (12 atoms, 726 k-points): 18 s on 16 vCPUs (Intel Xeon).", "r²SCAN single point with electric field gradients (12 atoms, 384 k-points): 39 s on 4 vCPUs (Intel Xeon).", "Together these used 7.4 vCPU-minutes."]}}